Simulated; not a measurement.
{"formula": "Na2MoS4", "space_group": "P2_1/m", "property": "band gap", "method": {"name": "HSE06, without phonons or spin–orbit coupling, but for the values that name the coupling", "program": "dft", "known_error": "In our tests on 150 semiconductors to which it gave 1 to 4 eV, HSE06 missed the measured gap by 0.3 eV on average, and was up to about 1 eV too narrow in ionic ones."}, "notes": ["HSE06's band edges were sought on its k-mesh, at points where the ground state's bands lie at or near their edges, and where its own levels pointed to a narrower gap. So a place that symmetry doesn't fix is usually taken from those bands, and is only rough.", "Coordinates of k are in the reciprocal axes of the conventional cell."], "values": {"band_gap_eV": 1.95, "gap_type": "indirect", "valence_top_at": "near k = (0.4, 0, 0.3)", "conduction_bottom_at": "Γ", "least_direct_gap_eV": 2.06, "least_direct_gap_at": "Γ", "band_gap_with_spin_orbit_eV": 1.95}, "structure": {"cell": {"a": 6.518, "b": 6.845, "c": 7.789, "beta": 107.31}, "sites": [["Na", "2e", 0.2192, 0.25, 0.0495], ["Na", "2e", 0.2531, 0.25, 0.5646], ["Mo", "2e", 0.7747, 0.25, 0.1972], ["S", "2e", 0.5703, 0.25, 0.3749], ["S", "2e", 0.5916, 0.25, 0.9138], ["S", "4f", 0.0078, 0.4972, 0.745]], "relaxed_in": "r²SCAN+rVV10", "starting_structure": "a calculated one from the Alexandria database"}, "ground_state": {"method": "r²SCAN+rVV10", "program": "dft", "energy_above_hull_meV_per_atom": 61, "band_gap_eV": 1.39, "magnetic_order": "none"}, "notes_on_the_results": {"notes": ["Spin–orbit coupling doesn't change the gap in r²SCAN on this structure, and so is taken not to change HSE06's."]}, "run_times": {"this_property": ["HSE06 single point with band energies (14 atoms, 48 k-points, bands at 4 k-points): 22 s on 16 vCPUs (Intel Xeon).", "r²SCAN single point, 2 runs (14 atoms): 5 s (30 k-points) and 11 s (120 k-points) on 4 vCPUs (AMD EPYC).", "r²SCAN single point with band energies (14 atoms, 30 k-points, bands at 76 k-points): 9 s on 16 vCPUs (Intel Xeon).", "r²SCAN single point with band energies, 2 runs (14 atoms, 30 k-points): 6 s (bands at 10 k-points) and 8 s (bands at 15 k-points) on 4 vCPUs (AMD EPYC).", "r²SCAN+SOC single point with band energies (14 atoms, 30 k-points, with a search for the band edges over many further k-points): 7 s on 16 vCPUs (AMD EPYC).", "Together these used 12 vCPU-minutes.", "Of these, the runs added for a study of the band edges with spin–orbit coupling (methods run: r²SCAN, r²SCAN+SOC) used 6.3 vCPU-minutes.", "A calculation may also rest on runs that weren't added for it."]}}